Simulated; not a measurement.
{"formula": "BaCN2", "space_group": "R-3m", "property": "phonon spectrum", "method": {"name": "harmonic phonons by finite displacements in r²SCAN", "program": "Our DFT code for the forces and phonopy 4.13 for the interpolation, with our own scripts for the force constants and sums", "known_error": "In our tests of r²SCAN, 11 of 136 crystals with a measured structure had an imaginary mode, and in 7 crystals whose lowest mode was at 20i to 73i cm⁻¹, VASP's lay within 9 cm⁻¹ of it."}, "notes": ["The LO–TO splitting is from Born charges and ε∞ found by perturbation theory in our DFT code with r²SCAN.", "The optical frequencies at Γ are without the shift of the longitudinal modes.", "The zone's boundary is listed only where a wave doubles the cell.", "A negative frequency is an imaginary one.", "Wavevectors q are in the reciprocal axes of the conventional cell.", "The remaining notes are on the crystal's structure and ground state.", "The gap in r²SCAN is typically 20 to 30% too narrow, by our tests."], "caution": "Some of these results are doubtful; see the notes after them.", "structure": {"cell": {"a": 4.304, "c": 15.31}, "sites": [["Ba", "3a", 0, 0, 0], ["C", "3b", 0, 0, 0.5], ["N", "6c", 0, 0, 0.4195]], "relaxed_in": "r²SCAN", "starting_structure": "a calculated one from the Materials Project"}, "values": {"has_imaginary_modes": null, "highest_frequency_cm-1": 2149, "optical_frequencies_at_gamma_cm-1": [160, 165, 165, 205, 205, 657, 657, 1289, 2002], "highest_longitudinal_frequency_at_gamma_cm-1": 2149, "frequencies_at_zone_boundary_cm-1": {"q = (0, 0, 3/2)": [-7, -7, 120, 175, 175, 187, 187, 216, 657, 657, 1288, 2149], "q = (0, 1/2, 1)": [38, 60, 111, 162, 171, 178, 203, 289, 658, 660, 1288, 2000], "q = (1/2, 0, 1/2)": [49, 64, 143, 162, 180, 182, 201, 252, 658, 664, 1288, 2015]}, "dispersion_cm-1": {"(ζ, 0, 0)": {"ζ = 0": [0, 0, 0, 160, 165, 205, 205, 282, 657, 662, 1289, 2002], "ζ = 3/8*": [35, 57, 127, 161, 170, 197, 199, 264, 658, 663, 1288, 2004], "ζ = 3/4": [46, 68, 96, 168, 178, 184, 194, 256, 658, 660, 1288, 2069], "ζ = 1": [-4, -4, 100, 171, 171, 194, 194, 225, 657, 657, 1289, 2149], "ζ = 9/8*": [25, 42, 95, 173, 174, 193, 196, 229, 657, 658, 1289, 2120], "ζ = 3/2": [38, 60, 111, 162, 171, 178, 203, 289, 658, 660, 1288, 2000]}, "(ζ, ζ, 0)": {"ζ = 0": [0, 0, 0, 160, 165, 205, 205, 282, 657, 662, 1289, 2002], "ζ = 1/6*": [26, 60, 102, 159, 171, 202, 205, 265, 658, 663, 1288, 2002], "ζ = 1/4": [28, 86, 128, 159, 172, 201, 201, 255, 659, 663, 1288, 2002], "ζ = 1/3*": [34, 101, 120, 164, 170, 194, 202, 263, 659, 661, 1288, 2001], "ζ = 1/2": [38, 60, 111, 162, 171, 178, 203, 289, 658, 660, 1288, 2000]}, "(0, 0, ζ)": {"ζ = 0": [0, 0, 0, 165, 165, 205, 205, 244, 657, 657, 1289, 2149], "ζ = 3/8*": [1, 1, 41, 166, 166, 203, 203, 241, 657, 657, 1289, 2149], "ζ = 3/4": [-3, -3, 79, 169, 169, 198, 198, 232, 657, 657, 1289, 2149], "ζ = 9/8*": [-6, -6, 108, 172, 172, 191, 191, 221, 657, 657, 1289, 2149], "ζ = 3/2": [-7, -7, 120, 175, 175, 187, 187, 216, 657, 657, 1288, 2149]}}, "density_of_states": {"bin_width_cm-1": 200, "percent_of_modes": [53, 14, 0, 17, 0, 0, 8, 0, 0, 0, 8], "percent_imaginary": "<0.1"}, "mean_frequency_cm-1": null, "zero_point_energy_meV_per_atom": null, "vibrational_entropy_J_per_K_mol_atoms": null, "isochoric_heat_capacity_J_per_K_mol_atoms": null}, "measured": ["Measured on BaCN2 (tetragonal, I4/mcm): highest zone-centre phonon 1960 cm⁻¹ (powder, FT-IR)."], "ground_state": {"method": "r²SCAN", "program": "our DFT code", "energy_above_hull_meV_per_atom": 10, "magnetic_order": "none"}, "notes_on_the_results": {"notes": ["The force constants are from frozen waves at 13 distinct wavevectors, on a superlattice that is at least 17 Å across. One more wave was calculated, where the interpolation was imaginary.", "It isn't settled whether any mode is imaginary. The lowest calculated mode is 7i cm⁻¹ at q = (0, 0, 3/2). That mode's stiffness is within the calculation's noise of zero. It has 79% of its kinetic energy on Ba and 21% on N, and moves the atoms mostly perpendicular to c. N moves furthest.", "The sums over the modes don't count as values, since they need every mode to be real, which is in doubt. With every imaginary mode taken as a real one of the same size, the sums over the zone give a mean frequency of 487 cm⁻¹, a zero-point energy of 90.5 meV per atom, and at 298 K an entropy of 25.9 and a heat capacity of 17.9 J/(K·mol of atoms). The lowest gap in the spectrum runs from 143 to 155 cm⁻¹.", "The dispersion's lines are in the reciprocal axes of the conventional cell, and run from Γ up to the wave that doubles the primitive cell. A point with * is interpolated, which is least sure for the lowest branches, and can make a real mode imaginary. At ζ = 0 the longitudinal modes have their shift for that direction. Here the interpolation may well make the lowest modes too soft.", "The remaining notes are on the crystal's structure and ground state.", "The crystal lies 10 meV per atom above another structure of this formula, one from our own calculations in space group I4/mcm."]}, "run_times": {"this_property": ["Our DFT code, r²SCAN single point, 24 runs: from 7 s (4 atoms, 294 k-points) to 24 s (12 atoms, 98 k-points) on 4 vCPUs (AMD EPYC), summing to 5.9 min.", "Our DFT code, r²SCAN single point, 35 runs (16 atoms, 64 k-points): 6 to 13 s each on 16 vCPUs, summing to 5.4 min.", "Our DFT code, r²SCAN DFPT permittivity and Born charges with their ground state (4 atoms, 128 k-points, further k-points of its own for the field's response): 12 s on 4 vCPUs (AMD EPYC).", "phonopy, phonon spectrum and thermal properties from given force constants (4 atoms): 2 s on 4 vCPUs (Intel Xeon).", "phonopy, phonon density of states from given force constants (4 atoms): 2 s on 4 vCPUs (Intel Xeon).", "phonopy, phonon dispersion from given force constants (4 atoms): 1 s on 4 vCPUs (Intel Xeon).", "Together these used 1.9 vCPU-hours."]}}